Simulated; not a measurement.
{"formula": "Ca6MgPd2", "space_group": "Immm", "property": "Bader charges", "method": {"name": "r²SCAN, with Bader's analysis of the density", "program": "our DFT code", "known_error": "In our tests on over 100 crystals, our DFT code's and VASP's mean charges of an element differed by 0.01 e in the median, and by about 0.3 e at most, in perchlorates, where our DFT code's match a calculation with all the electrons."}, "notes": ["Sites are numbered by element in the order of the structure's list, and are given only where an element's atoms differ by 0.05 e or more.", "A Bader charge is not an oxidation state: in a salt it's usually smaller, and in an alloy it also counts how the atoms share the space.", "Our own script averages the atoms' charges, and gives any maximum of the density on a bond between two like atoms of a non-metal or metalloid to those atoms.", "Electrons between the atoms, as in an electride, count as an atom's unless the density has a maximum there."], "values": {"mean_charges_e": {"Ca": 1.14, "Mg": -1.65, "Pd": -2.61}, "charges_of_unlike_sites_e": {"Ca1": 1.04, "Ca2": 1.17, "Ca3": 1.22, "Mg1": -0.16, "Mg2": -3.13, "Pd1": -2.86, "Pd2": -2.36}, "mean_basin_volumes_Å3": {"Ca": 19.9, "Mg": 56.9, "Pd": 49.8}}, "structure": {"cell": {"a": 9.868, "b": 9.989, "c": 11.186}, "sites": [["Ca", "8l", 0, 0.1997, 0.2436], ["Ca", "8m", 0.3216, 0, 0.3396], ["Ca", "8n", 0.2954, 0.1789, 0], ["Mg", "2a", 0, 0, 0], ["Mg", "2c", 0.5, 0.5, 0], ["Pd", "4g", 0, 0.2898, 0], ["Pd", "4j", 0.5, 0, 0.1294]], "relaxed_in": "r²SCAN", "starting_structure": "a calculated one from the Alexandria database"}, "ground_state": {"method": "r²SCAN", "program": "our DFT code", "energy_above_hull_meV_per_atom": 19, "magnetic_order": "none"}, "run_times": {"this_property": ["Our DFT code, r²SCAN single point with Bader charges (18 atoms, 192 k-points): 22 s on 16 vCPUs (AMD EPYC)."]}}